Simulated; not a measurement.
{"step": "N(CH3)2* → CH3NCH2* + H*", "face": "RhAl(110)", "about": "Part of a network of reactions for the thermal atomic layer deposition of RhAl on itself. The slab was cut from the crystal at rev-vdW-DF2's lattice (a = 2.990 Å), and is 6.4 Å thick, with its lowest 50% of atoms held and Al and Rh outermost. In rev-vdW-DF2 it had the lowest surface energy of 8 endings of 5 low-index faces that aren't polar, each in its smallest cell, at chemical potentials midway between those of the film's equilibria with its two neighbouring solids. In rev-vdW-DF2's tests of this slab with Cl, CO and an adatom, a finer k-mesh than the energies' moved an energy of adsorption by up to 0.04 eV (2.3%), a wider cell (where the site was the same) by 0.009 eV (0.5%), and more held layers by 0.06 eV (3.7%), where the percentages are of those energies' mean size.", "method": "Plane-wave PAW DFT in our DFT code. rev-vdW-DF2 made the structures and vibrations, from starts that learned potentials proposed, and r²SCAN+rVV10, optB88-vdW and RPBE are single points on those structures. optB88-vdW is close kin to rev-vdW-DF2, so their agreement shows little, and RPBE has no dispersion, so it binds large fragments too weakly. A star marks what is adsorbed. Each fragment is alone in its cell on a clean face, where a film that grows is crowded and rough. Energies are electronic, with no zero-point energy unless they say so. The slab is Al32Rh32, with its lowest 32 atoms held, in a cell of 1.01 nm² by 22.5 Å, with a dipole correction. Its k-mesh is 2×2 shifted for structures and 3×3 for energies, which are extrapolated from a Gaussian smearing of 0.2 eV. Each energy had a search for lower electronic states. rev-vdW-DF2's also tested for a magnet, and the other methods have spin only where it found one. Wavenumbers are with the slab held still, so by the reduced mass the stretch of a bond to one of its atoms is too low, by up to about half where that atom is much the lighter. Reactants and products are each at their lowest found, and apart, from runs that aren't among those timed here. Atoms count as bonded within 1.22 times the sum of their covalent radii plus 0.1 Å, and hollows of different stacking aren't told apart.", "search": "The learned potential PET-MAD began 18 scans and 40 guesses with the bonds half made, and refined the lowest, which it also tried at 24 other places. Another learned potential climbed from 32 copies of the lowest tops. DFT tried 1 of the lowest paths, and a lower one may exist. Moves between sites and conformers are taken to be faster than the step. One calculator jumped between all these structures, which is the likely cause of any warning on its trajectory's energy.", "known_errors": ["Against 15 barriers of small molecules on Ru, Rh, Ir and NiAl, derived from measurements (three are those of functionals that match molecular beams, one of them RPBE), the mean absolute error was 0.41 eV (46% of the mean size) in rev-vdW-DF2, 0.50 (55%) in r²SCAN+rVV10, 0.35 (39%) in optB88-vdW and 0.16 (18%) in RPBE. On average rev-vdW-DF2 put the 7 from the gas 0.56 eV (77%) too low, the 5 splittings on the surface 0.29 eV (31%) too low and the 3 recombinations 0.28 eV (22%) too high. In rev-vdW-DF2, 29 differences between them of over 0.2 eV (0.87 on average) were 58% off, and 86% had the right sign. So rev-vdW-DF2 missed our pass mark (0.2 eV and 25%, with differences under 50% off and 85% right in sign). RPBE met it. Trends between faces are barely tested. No measured case had a halogen, a precursor or a large ligand, or was on Mo or a silicide.", "A random 162 steps were searched again on PET-MAD alone, about three times as hard and from another seed. In rev-vdW-DF2 its top was over 0.1 eV lower (about 14% of a typical barrier) in 24, and that much higher in 11. Only 10 of the lower ones were converged saddles that lead to the products, and those were at most 0.5 eV lower.", "As a test of the program alone, VASP made r²SCAN+rVV10 single points on the same structures for 1099 steps of smaller fragments without spin. Its barriers differed from our DFT code's by a mean 0.004 eV (0.6% of their mean size), and by at most 0.03."], "outcome": "The top is a saddle that was converged on DFT's forces, with a negative curvature along its mode. DFT relaxations from its two sides gave the structures before and after it. Those could stop at 0.05 eV/Å, so either may be a shelf and no true minimum.", "top_above_the_reactants_eV": {"rev-vdW-DF2": 0.59, "r²SCAN+rVV10": 0.58, "optB88-vdW": 0.69, "RPBE": 0.69, "range": "0.11 eV, 17% of their mean size (0.11 eV without RPBE)"}, "reaction_energy_eV": {"rev-vdW-DF2": -0.07, "r²SCAN+rVV10": -0.07, "optB88-vdW": 0.02, "RPBE": 0.06, "range": "0.13 eV, of values near zero (0.09 eV without RPBE)", "signs": "differ, but only by RPBE's"}, "rates": {"about": "By transition-state theory, at kT/h over the highest in free energy of the top and the two sides, with no tunnelling, diffusion or count of equivalent paths. Where two fragments meet, a constant is per site, and is to be multiplied by both coverages. The adsorbate's atoms vibrate harmonically on a rigid slab, with imaginary modes and those under 50 cm⁻¹ raised to that, which understates the entropy of what is loosely bound.", "°C": [200, 300, 400], "forward": {"rev-vdW-DF2_zero_point_change_to_the_top_eV": -0.13, "rev-vdW-DF2_prefactor_over_the_top_at_300_°C_per_s": "4.4e+12", "log10_rate_constant_per_s": {"rev-vdW-DF2": [7.7, 8.6, 9.3], "r²SCAN+rVV10": [7.8, 8.7, 9.3], "optB88-vdW": [6.6, 7.7, 8.5], "RPBE": [6.6, 7.7, 8.5], "range": [1.2, 1.0, 0.8], "range_without_RPBE": [1.2, 1.0, 0.8]}}, "backward": {"rev-vdW-DF2_zero_point_change_to_the_top_eV": 0.02, "rev-vdW-DF2_prefactor_over_the_top_at_300_°C_per_s": "1.0e+13", "log10_rate_constant_per_s": {"rev-vdW-DF2": [5.7, 7.1, 8.0], "r²SCAN+rVV10": [5.8, 7.1, 8.0], "optB88-vdW": [5.6, 6.9, 7.9], "RPBE": [6.0, 7.3, 8.2], "range": [0.4, 0.4, 0.3], "range_without_RPBE": [0.2, 0.2, 0.1]}}}, "in_rev-vdW-DF2": {"apart": {"N(CH3)2*": "N to 1 Al and 1 Rh", "CH3NCH2*": "C to 1 Rh; N to 1 Al and 1 Rh", "H*": "H to 1 Al and 2 Rh"}, "along_the_path": {"before": {"eV_against_the_top_on_the_structures_mesh": -0.64, "parting_C6–H9_Å": 1.12, "bonded": "N to 1 Al and 1 Rh"}, "top": {"eV_against_the_top_on_the_structures_mesh": 0.0, "parting_C6–H9_Å": 1.56, "bonded": "N to 1 Al and 1 Rh; C to 1 Rh; H to 1 Rh"}, "after": {"eV_against_the_top_on_the_structures_mesh": -0.59, "parting_C6–H9_Å": 2.64, "bonded": "N to 1 Al and 1 Rh; C to 1 Rh; H to 1 Al and 2 Rh"}}, "at_the_top": {"bonds_to_the_slab_Å": {"N5–Al(s)": [1.93], "N5–Rh(s)": [2.24], "C6–Rh(s)": [2.25], "H9–Rh(s)": [1.61]}, "own_bonds_Å": {"C1–H2": 1.1, "C1–H3": 1.1, "C1–H4": 1.1, "C1–N5": 1.47, "N5–C6": 1.46, "C6–H7": 1.1, "C6–H8": 1.11}, "bader_charge_e": -0.7, "bader_charges_e": {"C1": 0.31, "H2": -0.0, "H3": 0.01, "H4": 0.01, "N5": -1.23, "C6": 0.19, "H7": 0.02, "H8": 0.02, "H9": -0.02}, "work_function_eV": {"clean": 5.05, "with_it": 4.39}, "d_band_centre_of_the_bonded_atoms_when_clean_eV": -1.61, "largest_move_of_a_slab_atom_Å": 0.18, "wavenumbers_cm-1": "807i 127 154 193 231 283 325 345 431 606 806 913 1036 1091 1128 1163 1236 1387 1411 1427 1440 1944 2887 2893 2949 2959 2978", "structure_Å": "C1 0.00 0.00 2.74; H2 0.00 1.06 2.42; H3 -0.79 -0.13 3.50; H4 0.98 -0.24 3.18; N5 -0.27 -0.87 1.57; C6 -0.45 -2.25 2.00; H7 -1.44 -2.42 2.46; H8 0.32 -2.52 2.75; H9 -0.08 -3.65 1.42; Al(s) -1.47 -0.52 0.10; Rh(s) 1.21 -0.77 -0.10; Rh(s) -0.46 -3.14 -0.07"}}, "run_times": ["a search for a fragment's poses with the learned potential PET-MAD (73 atoms): 298 s on 16 vCPUs (AMD EPYC).", "a search for a step's saddles with the learned potential PET-MAD (73 atoms): 524 s on 16 vCPUs (AMD EPYC).", "rev-vdW-DF2 search for a saddle and its ends in our DFT code, with the learned potential PET-MAD choosing the steps (73 atoms): 273 s on 16 vCPUs (Intel Xeon).", "rev-vdW-DF2 relaxation of a slab in our DFT code (64 atoms): 21 s on 16 vCPUs (AMD EPYC).", "rev-vdW-DF2 single point on a slab in our DFT code, with a search for lower electronic states, 3 runs (64 to 73 atoms): 12 to 320 s each on 16 vCPUs (AMD EPYC, Intel Xeon).", "r²SCAN+rVV10 single point on a slab in our DFT code, with a search for lower electronic states, 2 runs (64 to 73 atoms): 55 to 117 s each on 16 vCPUs (AMD EPYC).", "optB88-vdW single point on a slab in our DFT code, with a search for lower electronic states, 2 runs (64 to 73 atoms): 19 to 26 s each on 16 vCPUs (AMD EPYC).", "RPBE single point on a slab in our DFT code, with a search for lower electronic states, 2 runs (64 to 73 atoms): 16 to 78 s each on 16 vCPUs (AMD EPYC, Intel Xeon).", "searches for saddles and their ends with a learned potential, and not DFT (73 atoms): 13 s on one shared H100.", "rev-vdW-DF2 force constants of an adsorbate by finite differences in our DFT code, 2 runs (73 atoms): 277 to 281 s each on 16 vCPUs (AMD EPYC)."]}